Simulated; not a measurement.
{"formula": "MnSn2S4", "space_group": "Imma", "property": "phonon spectrum", "method": {"name": "harmonic phonons by finite displacements in r²SCAN", "program": "Our DFT code for the forces and phonopy 4.13 for the interpolation, with our own scripts for the force constants and sums", "known_error": "In our tests of r²SCAN, 11 of 136 crystals with a measured structure had an imaginary mode, and in 7 crystals whose lowest mode was at 20i to 73i cm⁻¹, VASP's lay within 9 cm⁻¹ of it."}, "notes": ["The force constants are from frozen waves at 5 distinct wavevectors, on a superlattice that is at least 14 Å across.", "The electrons are smeared by 0.15 eV, which weakens any anomaly that comes from the Fermi surface.", "The zone's boundary is listed only where a wave doubles the cell.", "The k-points can move a metal's low modes far: in our tests a denser mesh raised one by half in one metal, and made a large imaginary one real in another.", "The dispersion's lines are in the reciprocal axes of the conventional cell, and run from Γ up to the wave that doubles the primitive cell. A point with * is interpolated, which is least sure for the lowest branches, and can make a real mode imaginary.", "A negative frequency is an imaginary one.", "Wavevectors q are in the reciprocal axes of the conventional cell.", "The values leave out spin–orbit coupling.", "The remaining notes are on the crystal's structure and ground state.", "Without a U, r²SCAN can turn an insulating sulfide or selenide with moments into a metal, as r²SCAN did GaV₄S₈ in our tests, though most such metals had no gap in HSE06 either.", "r²SCAN can give a metal moments that are too large, or that the real one lacks, and can choose the wrong order."], "caution": "Some of these results are doubtful; see the notes after them.", "structure": {"cell": {"a": 7.44, "b": 8.644, "c": 9.772}, "sites": [["Mn", "4c", 0.25, 0.25, 0.25], ["Sn", "4a", 0, 0, 0], ["Sn", "4e", 0, 0.25, 0.6846], ["S", "8h", 0, 0.0585, 0.2609], ["S", "8i", 0.2274, 0.25, -0.0144]], "relaxed_in": "r²SCAN", "starting_structure": "a calculated one from the Alexandria database"}, "values": {"has_imaginary_modes": true, "most_imaginary_frequency_cm-1": -138, "most_imaginary_at": "q = (0, 0, 1)", "highest_frequency_cm-1": 298, "optical_frequencies_at_gamma_cm-1": [38, 46, 52, 65, 73, 73, 74, 75, 79, 97, 110, 139, 144, 155, 157, 157, 160, 162, 164, 166, 174, 175, 176, 192, 192, 194, 200, 205, 215, 224, 230, 232, 239, 245, 246, 252, 265, 272, 287], "frequencies_at_zone_boundary_cm-1": {"q = (0, 0, 1)": [-138, 43, 53, 53, 60, 74, 74, 77, 79, 81, 84, 106, 107, 108, 118, 123, 129, 132, 138, 153, 154, 160, 170, 172, 172, 176, 190, 194, 197, 211, 213, 220, 225, 230, 230, 236, 240, 240, 250, 251, 277, 298], "q = (0, 1/2, 1/2)": [-43, 34, 40, 47, 48, 57, 74, 78, 83, 92, 99, 100, 102, 102, 124, 127, 132, 148, 149, 151, 162, 163, 163, 165, 177, 178, 183, 184, 198, 201, 209, 215, 223, 228, 237, 238, 240, 243, 250, 251, 268, 278], "q = (1/2, 0, 1/2)": [-35, 28, 38, 55, 57, 58, 69, 71, 83, 84, 92, 95, 108, 112, 130, 132, 135, 140, 153, 154, 158, 161, 166, 171, 177, 183, 185, 192, 194, 195, 211, 215, 230, 230, 231, 236, 242, 244, 245, 259, 287, 289], "q = (1/2, 1/2, 0)": [49, 49, 56, 56, 70, 70, 75, 75, 79, 79, 89, 89, 107, 107, 120, 120, 141, 141, 147, 147, 155, 155, 169, 169, 180, 180, 187, 187, 196, 196, 220, 220, 223, 223, 237, 237, 244, 244, 247, 247, 274, 274]}, "dispersion_cm-1": {"(ζ, 0, 0)": {"ζ = 0": [0, 0, 0, 38, 46, 52, 65, 73, 73, 74, 75, 79, 97, 110, 139, 144, 155, 157, 157, 160, 162, 164, 166, 174, 175, 176, 191, 192, 194, 200, 205, 215, 224, 230, 232, 239, 245, 246, 252, 265, 272, 287], "ζ = 1/2*": [-58, 32, 48, 57, 59, 69, 77, 78, 79, 82, 83, 84, 100, 110, 115, 134, 138, 148, 149, 156, 160, 161, 164, 166, 183, 184, 188, 188, 191, 195, 220, 221, 230, 231, 232, 235, 237, 238, 248, 258, 287, 290], "ζ = 1": [-138, 43, 53, 53, 60, 74, 74, 77, 79, 81, 84, 106, 107, 108, 118, 123, 129, 132, 138, 153, 154, 160, 170, 172, 172, 176, 190, 194, 197, 211, 213, 220, 225, 230, 230, 236, 240, 240, 250, 251, 277, 298]}, "(0, ζ, 0)": {"ζ = 0": [0, 0, 0, 38, 46, 52, 65, 73, 73, 74, 75, 79, 97, 110, 139, 144, 155, 157, 157, 160, 162, 164, 166, 174, 175, 176, 191, 192, 194, 200, 205, 215, 224, 230, 232, 239, 245, 246, 252, 265, 272, 287], "ζ = 1/2*": [27, 30, 42, 49, 50, 62, 64, 71, 78, 78, 88, 98, 106, 106, 109, 131, 134, 145, 151, 151, 162, 164, 165, 170, 172, 182, 185, 190, 198, 199, 205, 217, 223, 227, 233, 239, 242, 244, 246, 250, 271, 279], "ζ = 1": [-138, 43, 53, 53, 60, 74, 74, 77, 79, 81, 84, 106, 107, 108, 118, 123, 129, 132, 138, 153, 154, 160, 170, 172, 172, 176, 190, 194, 197, 211, 213, 220, 225, 230, 230, 236, 240, 240, 250, 251, 277, 298]}, "(0, 0, ζ)": {"ζ = 0": [0, 0, 0, 38, 46, 52, 65, 73, 73, 74, 75, 79, 97, 110, 139, 144, 155, 157, 157, 160, 162, 164, 166, 174, 175, 176, 191, 192, 194, 200, 205, 215, 224, 230, 232, 239, 245, 246, 252, 265, 272, 287], "ζ = 1/2*": [-81, 33, 36, 42, 49, 58, 60, 68, 78, 82, 92, 95, 102, 107, 119, 142, 144, 151, 153, 154, 157, 159, 166, 166, 176, 180, 184, 192, 196, 211, 212, 213, 226, 226, 232, 240, 242, 246, 251, 254, 275, 292], "ζ = 1": [-138, 43, 53, 53, 60, 74, 74, 77, 79, 81, 84, 106, 107, 108, 118, 123, 129, 132, 138, 153, 154, 160, 170, 172, 172, 176, 190, 194, 197, 211, 213, 220, 225, 230, 230, 236, 240, 240, 250, 251, 277, 298]}}, "density_of_states": {"bin_width_cm-1": 20, "percent_of_modes": [0, 2, 8, 8, 8, 6, 5, 10, 11, 10, 5, 10, 9, 3, 2], "percent_imaginary": 1.5}, "mean_frequency_cm-1": null, "zero_point_energy_meV_per_atom": null, "vibrational_entropy_J_per_K_mol_atoms": null, "isochoric_heat_capacity_J_per_K_mol_atoms": null}, "ground_state": {"method": "r²SCAN", "program": "our DFT code", "energy_above_hull_meV_per_atom": 112, "magnetic_order": "ferromagnetic"}, "notes_on_the_results": {"notes": ["The imaginary modes weren't calculated again with more k-points, although too few can make one where the bands are steep.", "There are imaginary modes at 3 of the 5 wavevectors that were calculated. The lowest calculated mode is 138i cm⁻¹ at the zone-boundary point q = (0, 0, 1). It has 99% of its kinetic energy on S. S moves furthest. So in r²SCAN the crystal would distort at 0 K, but that functional can invent such a mode in a magnetic metal. In our test it gave a stable ferromagnet (hcp Co) a mode of about 250i cm⁻¹ in two codes, where PBEsol has a real one at 266 cm⁻¹.", "The sums over the modes don't count as values, since they need every mode to be real. With every imaginary mode, which is 1.5% of all, taken as a real one of the same size, the sums over the zone give a mean frequency of 155 cm⁻¹, a zero-point energy of 28.9 meV per atom, and at 298 K an entropy of 36.3 and a heat capacity of 23.6 J/(K·mol of atoms).", "The forces are those of its calculated ferromagnetic order at 0 K."]}, "run_times": {"this_property": ["Our DFT code, r²SCAN single point, 65 runs (spin-polarised): from 21 s (14 atoms, 192 k-points) to 5.7 min (28 atoms, 96 k-points) on 16 vCPUs, summing to 2.5 h.", "phonopy, phonon spectrum and thermal properties from given force constants (14 atoms): 2 s on 4 vCPUs (AMD EPYC).", "phonopy, phonon density of states from given force constants (14 atoms): 1 s on 4 vCPUs (AMD EPYC).", "phonopy, phonon dispersion from given force constants (14 atoms): 1 s on 4 vCPUs (AMD EPYC).", "Together these used 40 vCPU-hours."]}}